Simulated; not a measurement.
{"formula": "Rb2SrCaCl6", "space_group": "P2_1/c", "property": "band gap", "method": {"name": "HSE06, without phonons or spin–orbit coupling, but for the values that name the coupling", "program": "dft"}, "notes": ["Coordinates of k are in the reciprocal axes of the conventional cell."], "values": {"band_gap_eV": 6.9, "gap_type": "direct", "valence_top_at": "Γ", "conduction_bottom_at": "Γ", "least_direct_gap_eV": 6.9, "band_gap_with_spin_orbit_eV": 6.87}, "structure": {"cell": {"a": 7.417, "b": 7.785, "c": 13.025, "beta": 124.5}, "sites": [["Rb", "4e", 0.2719, 0.0673, 0.7506], ["Sr", "2a", 0, 0, 0], ["Ca", "2d", 0.5, 0, 0.5], ["Cl", "4e", 0.165, 0.0236, 0.2569], ["Cl", "4e", 0.2487, 0.6936, 0.0466], ["Cl", "4e", 0.3594, 0.2064, 0.048]], "relaxed_in": "r²SCAN+rVV10", "starting_structure": "a calculated one from the Alexandria database"}, "ground_state": {"method": "r²SCAN+rVV10", "program": "dft", "energy_above_hull_meV_per_atom": 19, "band_gap_eV": 6.15, "magnetic_order": "none"}, "notes_on_the_results": {"notes": ["The valence bands are as high at the zone-boundary point k = (0.5, 0.5, −0.5), to within 0.01 eV.", "The gap with spin–orbit coupling is HSE06's, less the 0.03 eV that the coupling takes from the gap in r²SCAN on this structure."], "on_the_method": {"known_error": "In our tests on 19 halides to which it gave over 6 eV, HSE06 was 2 eV narrower than the measured gap on average."}}, "run_times": {"this_property": ["HSE06 single point with band energies (20 atoms, 8 k-points, bands at 5 k-points): 32 s on 16 vCPUs (Intel Xeon).", "r²SCAN single point (20 atoms, 18 k-points): 13 s on 4 vCPUs (Intel Xeon).", "r²SCAN single point (20 atoms, 72 k-points): 14 s on 16 vCPUs (Intel Xeon).", "r²SCAN single point with band energies, 2 runs (20 atoms, 18 k-points): 14 s (bands at 19 k-points) and 18 s (bands at 54 k-points) on 16 vCPUs (Intel Xeon).", "r²SCAN+SOC single point with band energies (20 atoms, 18 k-points, with a search for the band edges over many further k-points): 43 s on 16 vCPUs (Intel Xeon).", "Together these used 33 vCPU-minutes.", "Of these, the runs added for a study of the band edges with spin–orbit coupling (methods run: r²SCAN, r²SCAN+SOC) used 25 vCPU-minutes.", "A calculation may also rest on runs that weren't added for it."]}}